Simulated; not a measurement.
{"formula": "NiP5O14", "space_group": "P2_1/c", "property": "magnetic ground state among collinear orders", "method": {"name": "r²SCAN+U (U = 2.4 eV on Ni)", "program": "dft", "known_error": "On oxides and halides with a U in our tests, it told rightly whether a magnet has a net moment or is an antiferromagnet in 158 of 184, missed measured ordered moments by 0.3 μB on average, and gave an order to 10 of 11 that really have none. Its competing phases and elements may have used any of our builds. Put on one zero, their energies agreed within 0.13 meV per atom in nine of ten, but about one magnetic run in fifty ended in another state."}, "notes": ["The moments are spins alone, and a site's is that within a sphere whose radius is about 0.4 of its atom's shortest bond.", "A label such as O7 counts that element's sites, in the structure's order.", "In our tests on oxides of divalent Mn or Ni, the gap in r²SCAN with a U was mostly too narrow, by up to 1.8 eV."], "caution": "Some of these results are doubtful; see the notes after them.", "values": {"magnetic_order": "ferromagnetic", "kind_of_order_is_decided_in_this_method": false, "net_moment_μB_per_formula_unit": 3.0, "magnetisation_T": 0.14, "site_moments_μB": {"Ni": 1.8, "O7": 0.13, "O9": 0.07, "O11": 0.3, "O13": 0.21}, "list_of_orders": [{"order": "spins opposed in none of the Ni–Ni pairs at 5.15 Å, all at 6.14 Å and half at 7.58 Å", "energy_meV_per_magnetic_atom": -0.9}, {"order": "spins opposed in all of the Ni–Ni pairs at 5.15 Å, none at 6.14 Å and half at 7.58 Å", "energy_meV_per_magnetic_atom": -0.6}, {"order": "spins opposed in none of the Ni–Ni pairs at 5.15 Å, none at 6.14 Å and all at 7.58 Å", "energy_meV_per_magnetic_atom": -0.4}, {"order": "spins opposed in all of the Ni–Ni pairs at 5.15 Å, all at 6.14 Å and none at 7.58 Å", "energy_meV_per_magnetic_atom": -0.3}, {"order": "parallel spins", "energy_meV_per_magnetic_atom": 0}]}, "structure": {"cell": {"a": 9.615, "b": 8.158, "c": 15.119, "beta": 121.75}, "sites": [["Ni", "4e", 0.1998, 0.2081, -0.0017], ["P", "4e", 0.0561, 0.2203, 0.6451], ["P", "4e", 0.1507, 0.5585, 0.6428], ["P", "4e", 0.2783, 0.5945, 0.9675], ["P", "4e", 0.305, 0.067, 0.8371], ["P", "4e", 0.4093, 0.7244, 0.8383], ["O", "4e", 0.0307, 0.6865, 0.6268], ["O", "4e", 0.101, 0.1655, 0.5712], ["O", "4e", 0.1092, 0.1025, 0.189], ["O", "4e", 0.1206, 0.1125, 0.7447], ["O", "4e", 0.1335, 0.7222, 0.8991], ["O", "4e", 0.1793, 0.5083, 0.5598], ["O", "4e", 0.2174, 0.0759, 0.4367], ["O", "4e", 0.2938, 0.6236, 0.3042], ["O", "4e", 0.3111, 0.0785, 0.9368], ["O", "4e", 0.3238, 0.6036, 0.7454], ["O", "4e", 0.3643, 0.6277, 0.0819], ["O", "4e", 0.3996, 0.6424, 0.9297], ["O", "4e", 0.4272, 0.1527, 0.8215], ["O", "4e", 0.4214, 0.2429, 0.1292]], "relaxed_in": "r²SCAN+U (U = 2.4 eV on Ni)", "starting_structure": "a calculated one from the Alexandria database"}, "ground_state": {"method": "r²SCAN+U", "program": "dft", "energy_above_hull_meV_per_atom": 64}, "notes_on_the_results": {"notes": ["By their coarse meshes of k-points, the list's energies can be several meV off.", "The magnetic order is undecided, since the lowest states are too close to rank with confidence. One of them has opposed spins and no net moment, and the values are for another.", "No state is clearly lower than this one, of those found from 15 collinear starts. The list's distances and energies, per Ni, are from rougher runs with fewer k-points, on the structure relaxed from parallel spins. With the full k-points, and relaxed only where that promised a gain, the best other state lies 0.9 meV per Ni lower. That is so slight that parallel spins are shown by convention. The list leaves out further states, from +0.2 up.", "The electrons with a U may settle in several states, and this is the lowest that a search found in this cell."]}}